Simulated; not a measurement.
{"material": "amorphous La₅₇Ti₃₃Al₁₀ oxide", "family": "optical oxide films and glasses", "design": {"base": "La", "second": "Ti", "second_percent": 33, "third": "Al", "third_percent": 10, "fourth": null, "fourth_percent": 0}, "nominal_atomic_percent": {"Al": 3.75, "La": 21.39, "O": 62.48, "Ti": 12.38}, "method": "One cell of this glass, which learned potentials quenched from the melt and DFT then relaxed. One cell's values scatter about the glass's. Springs kept the hot anions from pairing. So fast a quench leaves more disorder than a real glass has, and the composition may really crystallise or unmix. VASP then calculated the cells in r²SCAN+rVV10 at one k-point, without spin. A cell counts as relaxed if no force is over 0.15 eV/Å. A learned potential proposes how the ions follow a strain or a field, and directions in which it slides are pinned. That can leave one cell's modulus a fifth too high. The moduli are Voigt's averages, an upper bound. Neighbours are counted within 1.32 times the cation's usual distance to its three nearest anions, and their means are over the cations. The mean bond length averages each kind of bond's median. The formation energy is from the elements' crystals and molecules, whose runs had their own cutoff and k-meshes, with no correction. The electrons' responses are plain r²SCAN's. The spectrum is of independent electrons on a finer mesh, with the empty bands raised by HSE06's shift. Tauc's line is fitted where α is 30,000 to 200,000 per cm, and no gap is given where it ends well below the cells' lowest transitions. The index is at 633 nm, from ε∞ in a finite field, with that spectrum's dispersion.", "check_against_measurements": {"summary": "Against measurements on dense films and bulk glasses of oxides and oxynitrides, this method's mean error, and its root-mean-square error in a change, were: density 1% low and 5% (45 cases); Young's modulus 18% low and 21% (29 cases); index 1% high and 3% (34 cases); dielectric constant κ 3% low and 37% (76 cases); Tauc gap 13% low and 23% (31 cases, and 1 with no value). Over amorphous materials of all sorts, they were 1% high and 2% for 50 bond lengths, and 1% high and 13% for 53 coordination numbers. No formation energy or thermal conductivity was compared.", "properties": {"density": {"bar": "met", "least_change_taken_as_resolved": "12%"}, "Young's modulus": {"bar": "missed, with an error in a change of 21% (23% among films), against a bar of 11% and 64% for predicting no change", "least_change_taken_as_resolved": "26%"}, "refractive index": {"bar": "missed, with an error in a change of 4.1% among films, against a bar of 3.5% and 19% for predicting no change", "least_change_taken_as_resolved": "7%"}, "dielectric constant κ": {"bar": "missed, with an error in a change of 37% (45% among films), against a bar of 15% and 90% for predicting no change", "least_change_taken_as_resolved": "57%"}, "Tauc gap": {"bar": "missed, with an error in a change of 23%, against a bar of 9% and 39% for predicting no change", "least_change_taken_as_resolved": "26%"}, "mean bond length": {"bar": "missed, with an error in a change of 2.7% among films, against a bar of 2% and 22% for predicting no change", "least_change_taken_as_resolved": "4%"}, "mean coordination number": {"bar": "missed, with an error in a change of 13% (15% among films), against a bar of 10% and 69% for predicting no change", "least_change_taken_as_resolved": "17%"}}}, "known_limit": "In the comparison with measurements, five of nine films with much La or Zr had a calculated κ of 1.6 to 1.8 times the measured one, though two of LaLuO₃ had a third too little. So a rise in κ that comes from adding either may not be real.", "atoms_in_the_cell": {"Al": 4, "La": 20, "O": 60, "Ti": 12}, "density_g_per_cm3": 5.403, "youngs_modulus_gpa": 83.64, "mean_coordination": 6.306, "mean_bond_length_angstrom": 2.29, "formation_energy_ev_per_atom": -3.607, "static_dielectric_constant": 22.426, "refractive_index": 2.095, "tauc_gap_ev": 4.81, "bulk_modulus_gpa": 73.98, "shear_modulus_gpa": 31.886, "electronic_dielectric_constant": 4.232, "hse06_gap_between_levels_at_gamma_ev": 4.704, "failures": [], "structure_from_the_learned_potential": {"cubic_cell_side_angstrom": 11.095, "positions_angstrom": {"Al": [[1.696, 2.833, 5.926], [1.777, 4.717, 8.378], [4.472, 1.223, 6.072], [11.047, 3.137, 10.076]], "La": [[8.004, 2.763, 1.081], [10.501, 5.946, 10.982], [4.501, 4.376, 3.39], [9.908, 4.477, 6.672], [2.27, 0.916, 8.491], [7.407, 6.897, 1.445], [9.859, 1.16, 4.434], [6.073, 11.049, 3.267], [5.724, 8.437, 8.528], [5.859, 1.328, 9.114], [0.013, 0.153, 0.672], [2.513, 6.325, 5.751], [6.681, 6.773, 5.502], [1.233, 8.019, 2.393], [2.309, 0.153, 3.659], [0.772, 3.884, 2.566], [3.811, 10.059, 0.394], [3.25, 5.908, 11.034], [11.06, 8.893, 6.031], [9.346, 1.274, 8.25]], "O": [[3.818, 1.362, 10.432], [7.222, 0.392, 7.349], [0.01, 2.351, 6.051], [4.644, 5.124, 5.915], [3.599, 8.575, 9.461], [10.952, 8.52, 8.432], [9.867, 3.595, 8.857], [7.906, 4.896, 10.993], [8.775, 7.441, 10.278], [3.909, 1.093, 2.22], [4.319, 11.058, 7.518], [1.931, 9.749, 7.434], [8.976, 6.374, 5.634], [4.854, 2.612, 7.283], [10.209, 4.421, 4.251], [9.736, 10.722, 6.52], [8.041, 10.508, 4.465], [2.204, 3.996, 4.691], [3.269, 7.859, 1.107], [6.317, 0.691, 0.943], [10.446, 3.28, 0.617], [0.321, 6.958, 4.377], [7.908, 2.126, 3.426], [8.983, 0.246, 1.678], [5.479, 2.08, 4.785], [6.393, 9.024, 6.138], [0.83, 5.681, 7.271], [5.031, 6.017, 1.68], [9.239, 10.371, 10.093], [6.522, 5.51, 7.809], [8.24, 8.777, 7.756], [8.782, 7.882, 3.479], [7.476, 9.32, 1.516], [4.528, 9.481, 2.552], [0.539, 1.545, 2.869], [2.189, 9.126, 4.955], [1.349, 7.204, 10.142], [1.626, 10.219, 10.139], [3.059, 3.641, 1.405], [3.435, 5.365, 8.381], [10.328, 8.882, 1.403], [3.282, 6.654, 3.625], [5.682, 3.214, 1.588], [5.846, 6.702, 10.269], [1.189, 5.889, 1.413], [0.29, 1.473, 9.685], [4.379, 10.794, 5.019], [1.213, 4.379, 9.988], [10.7, 10.007, 3.826], [1.822, 10.215, 1.689], [4.062, 7.986, 6.656], [7.931, 1.533, 10.157], [6.799, 4.643, 4.204], [2.68, 1.388, 5.842], [5.495, 3.877, 9.59], [6.299, 10.093, 10.053], [8.274, 2.741, 6.17], [9.492, 5.836, 2.083], [2.01, 3.177, 7.629], [6.105, 7.483, 3.452]], "Ti": [[9.796, 6.195, 3.933], [3.47, 9.62, 6.267], [7.117, 2.97, 4.794], [1.754, 8.7, 9.201], [9.216, 9.473, 2.719], [9.324, 8.764, 9.198], [7.8, 10.139, 6.326], [6.676, 5.236, 9.712], [7.607, 10.681, 0.246], [4.236, 2.316, 0.965], [4.471, 7.585, 2.619], [4.868, 4.446, 7.594]]}}, "structure_relaxed_by_dft": {"cubic_cell_side_angstrom": 11.075, "positions_angstrom": {"Al": [[1.707, 2.836, 5.916], [1.776, 4.73, 8.362], [4.471, 1.212, 6.065], [11.035, 3.14, 10.057]], "La": [[8.008, 2.765, 1.092], [10.492, 5.946, 10.95], [4.501, 4.376, 3.391], [9.897, 4.469, 6.647], [2.256, 0.91, 8.455], [7.389, 6.894, 1.443], [9.843, 1.155, 4.436], [6.059, 11.041, 3.256], [5.708, 8.412, 8.524], [5.824, 1.333, 9.106], [0.013, 0.172, 0.664], [2.517, 6.324, 5.742], [6.662, 6.769, 5.507], [1.234, 8.007, 2.397], [2.294, 0.139, 3.656], [0.776, 3.888, 2.571], [3.798, 10.052, 0.384], [3.248, 5.878, 11.014], [10.997, 8.837, 6.005], [9.321, 1.288, 8.224]], "O": [[3.792, 1.352, 10.417], [7.196, 0.397, 7.341], [0.023, 2.343, 6.079], [4.64, 5.114, 5.896], [3.597, 8.587, 9.45], [10.922, 8.482, 8.409], [9.85, 3.645, 8.861], [7.883, 4.879, 10.986], [8.756, 7.423, 10.238], [3.901, 1.104, 2.243], [4.309, 11.047, 7.511], [1.915, 9.719, 7.409], [8.971, 6.379, 5.633], [4.867, 2.609, 7.261], [10.152, 4.385, 4.226], [9.722, 10.707, 6.526], [8.024, 10.488, 4.466], [2.198, 3.996, 4.673], [3.267, 7.842, 1.101], [6.28, 0.688, 0.933], [10.442, 3.243, 0.625], [0.324, 6.908, 4.362], [7.899, 2.121, 3.433], [8.977, 0.252, 1.684], [5.476, 2.068, 4.779], [6.348, 9.027, 6.144], [0.818, 5.68, 7.249], [5.046, 6.015, 1.673], [9.221, 10.356, 10.056], [6.501, 5.492, 7.795], [8.232, 8.722, 7.697], [8.769, 7.866, 3.467], [7.473, 9.315, 1.508], [4.526, 9.466, 2.541], [0.55, 1.556, 2.884], [2.194, 9.054, 4.941], [1.352, 7.182, 10.105], [1.613, 10.201, 10.11], [3.057, 3.648, 1.425], [3.427, 5.395, 8.36], [10.314, 8.862, 1.388], [3.276, 6.629, 3.605], [5.677, 3.205, 1.595], [5.841, 6.692, 10.257], [1.198, 5.882, 1.403], [0.281, 1.478, 9.646], [4.371, 10.762, 5.012], [1.229, 4.371, 9.975], [10.696, 9.979, 3.825], [1.811, 10.204, 1.682], [4.062, 7.95, 6.659], [7.911, 1.518, 10.154], [6.806, 4.638, 4.207], [2.681, 1.384, 5.828], [5.442, 3.881, 9.592], [6.291, 10.068, 10.033], [8.27, 2.726, 6.178], [9.475, 5.827, 2.06], [2.051, 3.197, 7.609], [6.088, 7.463, 3.462]], "Ti": [[9.766, 6.172, 3.924], [3.464, 9.581, 6.247], [7.109, 2.965, 4.804], [1.758, 8.684, 9.167], [9.206, 9.46, 2.698], [9.301, 8.752, 9.16], [7.774, 10.118, 6.32], [6.656, 5.216, 9.697], [7.586, 10.676, 0.224], [4.227, 2.314, 0.975], [4.46, 7.571, 2.607], [4.847, 4.44, 7.583]]}}, "run_times": ["melt and quench on the learned potential PET-MAD-S 1.6 (with VASP's single points, to correct its pressure), 6 runs (96 to 104 atoms): 8,470 to 15,802 s each on 4 vCPUs (AMD EPYC).", "r²SCAN+rVV10 relaxation in VASP, 6 runs (96 to 104 atoms): 485 to 1,118 s each on 16 vCPUs (AMD EPYC, Intel Xeon).", "r²SCAN response to a field in VASP, 4 runs (96 to 101 atoms): 2,272 to 3,753 s each on 16 vCPUs (AMD EPYC).", "r²SCAN+rVV10 force constants in VASP, 4 runs (96 to 101 atoms): 808 to 1,814 s each on 16 vCPUs (AMD EPYC, Intel Xeon).", "r²SCAN+rVV10 elastic constants in VASP, 6 runs (96 to 104 atoms): 1,541 to 2,948 s each on 16 vCPUs (AMD EPYC, Intel Xeon).", "HSE06 levels in VASP, 4 runs (96 to 101 atoms): 325 to 611 s each on 16 vCPUs (AMD EPYC, Intel Xeon).", "r²SCAN optical spectrum in VASP, 4 runs (96 to 101 atoms): 947 to 1,651 s each on 16 vCPUs (AMD EPYC, Intel Xeon)."]}